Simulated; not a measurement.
{"property": "XPS core-level shifts at a defect", "host": "wurtzite BeO", "formula": "BeO", "space_group": "P6_3mc", "defect": "B on a site of Be", "symbol": "B_Be(-3)", "charge": -3, "series": ["Core-level shifts of B in wurtzite BeO", "Core-level shifts of the host's atoms around a guest on a site of Be in wurtzite BeO"], "method": "Every value is calculated by DFT, and not measured, in the plane-wave PAW program VASP 6.6.1. The cell has 224 sites, on a lattice from r²SCAN in our DFT code, with one mean-value k-point, a cutoff of 410 eV and the PAW files B_GW, Be_GW and O. The start is the lowest state of this charge in an earlier search of many sites, shapes and spins, in r²SCAN and HSE06. Its relaxation is in the meta-GGA r²SCAN, as a closed shell. That state's bonds, charges and core levels are used to choose at most three atoms, within 5.5 Å of the defect. On that structure, r²SCAN, the screened hybrid HSE06 and the GGA PBEsol give each one's binding energy as the difference of two total energies (ΔSCF), without and with a whole core hole. Its electron leaves the cell, the valence electrons relax, and the atoms and the other core electrons are held. The hole has no spin, and there is no spin–orbit coupling. Such an energy holds a constant of the PAW file, so only its shift is given, from a reference in the same supercell. Our own code aligns each cell with the perfect one by its far atoms' core levels, and takes out the potential of a charged defect's images, as Kumagai and Oba's point charges (Phys. Rev. B 89, 195205) in the crystal's calculated static permittivity. Bader charges are from critic2, with the smooth valence density summed in the whole density's basins, so they can differ from all-electron ones. The warm-ups start from neutral atoms' density, which in a charged cell draws a harmless warning from VASP's mixer (BRMIX).", "definitions": "A positive shift is to a higher binding energy. It's that between two peaks of one sample, with one Fermi level, in the limit of few defects. A defect that moves the Fermi level also moves all the peaks together, which isn't counted. A charged defect's own potential is counted, with no screening by free carriers or by a nearby defect of the other sign. The initial-state part is from the Kohn–Sham core level in the ground state, and the screening part is the rest, which is negative where the electrons screen the hole better than at the reference. The final state is the one that an SCF with a closed shell reached, and there are no satellites, widths or intensities. Few atoms lie beside a dilute defect, so a shift doesn't show that its peak could be seen. A small v is a vacancy.", "lab_check": "This method missed its lab check, whose mark was a mean miss of 25%. On 36 shifts of a host's atom with one or two known bonds changed, r²SCAN's mean miss was 0.63 eV, or 56% of the measured shifts' mean size (59% in HSE06 and 52% in PBEsol). Of the 34 that were measured at 0.3 eV or more, it gave 33 the right sign and 1 almost no shift, but it gave the smaller shift of Si–H in silicon the wrong sign. All are lines of O, C, Si, Ge or As, so no metal's line was checked, and none was measured at a lone defect in a bulk crystal. They are of the same bond at a surface, at an interface or in a film, where its strain, screening and charge differ. Our shift was too large in 13 of the 14 where our defect was charged (mostly O–H), and too small in 15 of the 22 where it was neutral. On 6 shifts between two forms of a guest, mostly in heavily doped or implanted samples, r²SCAN's mean miss was 2.55 eV (89%), with every sign right. Most of that miss is from two shifts in SiO₂ between forms of opposite charge, which it made about 2.5 times too large.", "known_error": "In our tests in r²SCAN, a cell about twice as large moved 35 shifts at 16 charged defects by a mean 0.02 eV (1.5% of their mean size) and at most 0.08, and 12 shifts at 6 neutral ones by a mean 0.04 eV (6%) and at most 0.15, at a deep defect in silicon. A cutoff of 600 eV with harder PAW files for the light elements moved 20 shifts by a mean 0.01 eV (0.7%). Like atoms' core levels in the perfect cells differ by up to 0.04 eV, and mostly by under 0.01, so a shift of under 0.1 eV means little. Searching 61 defects again, with three times the random moves, found a lower state at 7 of their 183 stable charges (4%).", "notes": ["In our test on one pair of gas molecules, the frozen core of this PAW file for B made the B 1s shift 7% larger than all-electron ΔSCF's in PySCF.", "For Be 1s, r²SCAN's initial-state shifts are rough, and so are its screening parts. The whole shifts aren't affected."], "lines": [{"line": "B 1s", "atom": "B1", "which": "the defect's own B", "neighbours_in_r²SCAN": "1 O at 1.38 Å and 4 Be at 1.77 to 2.06 Å", "Bader_charge_in_r²SCAN_e": -0.66, "against": "the line of B_Be(+1) in the same crystal", "shift_eV": {"r²SCAN": -8.37, "HSE06": -8.23, "PBEsol": -7.86}, "agreement_between_methods": "The three methods agree on the sign. They span 0.51 eV, or 6% of their mean size.", "parts_in_r²SCAN_eV": {"initial_state": -7.31, "screening": -1.06}, "alignment_and_images_included_in_r²SCAN_eV": -1.93, "reference_sites_in_r²SCAN": [{"neighbours": "4 O at 1.51 Å", "Bader_charge_e": 2.37}]}, {"line": "Be 1s", "atom": "Be4", "which": "the Be whose bonds the defect changes most, or one of several such, which is on or near a site of its own, 1.8 Å from the nearest part of the defect", "neighbours_in_r²SCAN": "3 O at 1.62 to 1.70 Å, 1 B at 1.77 Å and 2 Be at 2.12 to 2.28 Å", "Bader_charge_in_r²SCAN_e": 1.66, "against": "the line of Be in the perfect crystal", "shift_eV": {"r²SCAN": -3.12, "HSE06": -3.1, "PBEsol": -3.03}, "agreement_between_methods": "The three methods agree on the sign. They span 0.09 eV, or 3% of their mean size.", "alignment_and_images_included_in_r²SCAN_eV": -1.38, "reference_sites_in_r²SCAN": [{"neighbours": "4 O at 1.64 to 1.65 Å", "Bader_charge_e": 1.72}]}, {"line": "O 1s", "atom": "O2", "which": "the O whose bonds the defect changes most, or one of several such, which is on or near a site of its own, 1.4 Å from the nearest part of the defect", "neighbours_in_r²SCAN": "1 B at 1.38 Å and 2 Be at 1.53 to 1.57 Å", "Bader_charge_in_r²SCAN_e": -1.71, "against": "the line of O in the perfect crystal", "shift_eV": {"r²SCAN": -2.75, "HSE06": -2.75, "PBEsol": -2.65}, "agreement_between_methods": "The three methods agree on the sign. They span 0.10 eV, or 4% of their mean size.", "parts_in_r²SCAN_eV": {"initial_state": -2.54, "screening": -0.21}, "alignment_and_images_included_in_r²SCAN_eV": -1.41, "reference_sites_in_r²SCAN": [{"neighbours": "4 Be at 1.64 to 1.65 Å", "Bader_charge_e": -1.72}]}], "structure_in_r²SCAN": {"shape": "One B lies 0.81 Å from a 4-fold site of O, with 1 O at 1.38 Å and 4 Be at 1.77 to 2.06 Å. A 4-fold site of Be is empty, 1.33 Å from the B. Of the host's other atoms, these have drawn together: Be–Be from 2.69 to 2.16 Å, Be–Be from 2.69 to 2.24 Å and Be–Be from 2.68 to 2.12 Å. Of the host's other atoms, these have drawn apart: O–Be from 1.64 to 2.75 Å, Be–O from 1.64 to 2.49 Å and Be–O from 1.65 to 2.58 Å.", "largest_force_eV_per_Å": 0.02, "triplet_above_the_closed_shell_at_this_structure_and_k_point_eV": 2.59, "nearest_and_most_shifted_atoms": {"columns": "atom, x, y and z (Å from the defect's middle), Bader charge (e), and initial-state shift (eV; B 1s, Be 1s and O 1s) from its own site in the perfect crystal, or for one of the defect's own atoms from its reference", "rows": ["B1 -0.312 0.520 -0.271 -0.66 -7.31", "O2 1.015 0.745 -0.564 -1.71 -2.54", "O3 -1.121 -1.326 -0.238 -1.66 -2.23", "O5 0.295 -0.565 2.112 -1.69 -3.11", "Be6 0.345 0.908 -1.978 +1.71 -1.88", "O7 1.907 -1.471 -0.347 -1.68 -3.37", "Be8 -1.779 0.840 -1.586 +1.68 -2.23", "Be9 0.126 0.909 1.703 +1.70 -2.11", "O10 -2.632 1.045 -0.183 -1.73 -2.02", "Be11 -2.403 -0.517 0.325 +1.72 -1.57", "Be12 -0.968 -1.236 -1.841 +1.72 -1.64", "Be13 1.869 1.770 0.196 +1.71 -1.95", "Be14 -0.999 -2.803 0.298 +1.72 -1.58", "Be15 1.622 -1.275 2.438 +1.72 -1.88", "O16 0.393 -0.621 -2.567 -1.74 -1.94", "O17 0.296 1.045 4.274 -1.70 -2.71", "O18 -3.848 1.883 -2.487 -1.69 -2.50"]}, "references": {"B_Be(+1)": "One B lies on a 4-fold site of Be, with 4 O at 1.51 Å."}, "primitive_cell_Å": ["2.6907 0.0000 0.0000", "-1.3454 2.3303 0.0000", "0.0000 0.0000 4.3706"], "supercell_matrix": [[-3, -5, 1], [-5, -3, -1], [4, 1, -2]], "nearest_image_Å": 12.5}, "run_times": ["r²SCAN relaxation in VASP, with core levels and a triplet's single point, 2 runs (224 atoms): 412 to 837 s each on 16 vCPUs (AMD EPYC, Intel Xeon).", "r²SCAN relaxation of the perfect cell in VASP, with core levels (224 atoms): 248 s on 16 vCPUs (AMD EPYC).", "r²SCAN single point in VASP, and its Bader charges in critic2, 3 runs (224 atoms): 265 to 473 s each on 16 vCPUs (AMD EPYC).", "r²SCAN single points without a core hole and with each, in VASP, from a semilocal warm-up, 4 runs (224 atoms): 400 to 487 s each on 16 vCPUs (AMD EPYC, Intel Xeon).", "HSE06 single point without a core hole, in VASP, from a semilocal warm-up, 3 runs (224 atoms): 749 to 942 s each on 16 vCPUs (AMD EPYC, Intel Xeon).", "HSE06 single point with a core hole, in VASP, from a semilocal warm-up, 6 runs (224 atoms): 625 to 1,056 s each on 16 vCPUs (AMD EPYC, Intel Xeon).", "PBEsol single points without a core hole and with each, in VASP, from a semilocal warm-up, 4 runs (224 atoms): 211 to 289 s each on 16 vCPUs (AMD EPYC, Intel Xeon).", "PBEsol single point without a core hole, in VASP, from a semilocal warm-up (224 atoms): 63 s on 16 vCPUs (AMD EPYC)."]}